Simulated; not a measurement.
{"formula": "MgB2O4", "space_group": "Pbcn", "property": "spin–orbit splittings at the band edges", "method": {"name": "r²SCAN with spin–orbit coupling", "program": "dft", "known_error": "In our tests on 11 semiconductors with no atom heavier than tellurium, r²SCAN's split-off energies were typically 5% under the measured ones (in Carrier and Wei, arXiv:cond-mat/0403409), while its gaps are usually too narrow, and its spin splittings have had only one test against measurement (Sakano et al., arXiv:1205.3005)."}, "notes": ["The bands, and so the gap, were made self-consistent with spin–orbit coupling, with no atom moved.", "The crystal has an inversion, which with time reversal keeps every level twofold, so no band's spins are split.", "Coordinates of k are in the reciprocal axes of the conventional cell.", "The remaining notes are on the crystal's structure and ground state.", "The gap in r²SCAN is typically 20 to 30% too narrow, by our tests."], "caution": "The crystal's structure or ground state is in some doubt; see the notes after the results.", "structure": {"cell": {"a": 11.12, "b": 4.31, "c": 5.671}, "sites": [["Mg", "4c", 0, 0.1254, 0.25], ["B", "8d", 0.1915, 0.3235, 0.5919], ["O", "8d", 0.0828, 0.2071, 0.5552], ["O", "8d", 0.2043, 0.3546, 0.1149]], "relaxed_in": "r²SCAN", "starting_structure": "a guess, made by putting other elements into another crystal's structure, and relaxing or resizing it with learned potentials"}, "values": {"r²SCAN_gap_without_the_coupling_eV": 5.88, "r²SCAN_gap_with_the_coupling_eV": 5.88, "valence_top_at": "near k = (0, 0.46, 0)", "conduction_bottom_at": "Γ", "valence_spin_splitting_meV": 0, "valence_spin_splitting_coefficient_α_eV_Å": 0, "conduction_spin_splitting_meV": 0, "conduction_spin_splitting_coefficient_α_eV_Å": 0}, "ground_state": {"method": "r²SCAN", "program": "dft", "energy_above_hull_meV_per_atom": 69, "magnetic_order": "none"}, "notes_on_the_results": {"notes": ["Without the coupling, neither edge is a threefold level that lies clear of the other bands, so no split-off energy is given.", "The remaining notes are on the crystal's structure and ground state.", "Another structure of this formula, one from OQMD in space group C2/c, lies 36 meV per atom below the crystal."]}, "run_times": {"this_property": ["r²SCAN+SOC single point with band energies (28 atoms, 32 k-points, with a search for the band edges over many further k-points): 20 s on 16 vCPUs (AMD EPYC)."]}}